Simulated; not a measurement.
{"formula": "SrTcO3", "space_group": "Pm-3m", "property": "Bader charges", "method": {"name": "r²SCAN, with Bader's analysis of the density", "program": "our DFT code", "known_error": "In our tests on over 100 crystals, our DFT code's and VASP's mean charges of an element differed by 0.01 e in the median, and by about 0.3 e at most, in perchlorates, where our DFT code's match a calculation with all the electrons."}, "notes": ["A Bader charge is not an oxidation state: in a salt it's usually smaller, and in an alloy it also counts how the atoms share the space.", "Our own script averages the atoms' charges, and gives any maximum of the density on a bond between two like atoms of a non-metal or metalloid to those atoms.", "The remaining notes are on the crystal's structure and ground state.", "A real form can lie above another if it is made at high pressure or temperature. DFT can also misrank two forms, as r²SCAN puts rutile above anatase, and hcp Co above bcc.", "r²SCAN can choose the wrong magnetic order, or give one to a crystal that really has none."], "caution": "The crystal's structure or ground state is in some doubt; see the notes after the results.", "values": {"mean_charges_e": {"Sr": 1.64, "Tc": 2.11, "O": -1.25}, "mean_basin_volumes_Å3": {"Sr": 15.9, "Tc": 10.0, "O": 12.1}}, "structure": {"cell": {"a": 3.962}, "sites": [["Sr", "1a", 0, 0, 0], ["Tc", "1b", 0.5, 0.5, 0.5], ["O", "3c", 0, 0.5, 0.5]], "relaxed_in": "r²SCAN", "starting_structure": "a calculated one from the Materials Project"}, "ground_state": {"method": "r²SCAN", "program": "our DFT code", "energy_above_hull_meV_per_atom": 10, "magnetic_order": "antiferromagnetic"}, "notes_on_the_results": {"notes": ["The remaining notes are on the crystal's structure and ground state.", "The crystal lies 10 meV per atom above another structure of this formula, one from the Materials Project in space group Pnma.", "Without a U, the gap in r²SCAN of a compound with moments on an open d shell can be several times too narrow."]}, "run_times": {"this_property": ["Our DFT code, r²SCAN single point with Bader charges (10 atoms, 7×7×7 k-mesh, spin-polarised): 14 s on 4 vCPUs (AMD EPYC)."]}}